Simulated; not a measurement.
{"formula": "LaNiAl4", "space_group": "Pmma", "property": "Bader charges", "method": {"name": "r²SCAN, with Bader's analysis of the density", "program": "our DFT code", "known_error": "In our tests on over 100 crystals, our DFT code's and VASP's mean charges of an element differed by 0.01 e in the median, and by about 0.3 e at most, in perchlorates, where our DFT code's match a calculation with all the electrons."}, "notes": ["Sites are numbered by element in the order of the structure's list, and are given only where an element's atoms differ by 0.05 e or more.", "A Bader charge is not an oxidation state: in a salt it's usually smaller, and in an alloy it also counts how the atoms share the space.", "Our own script averages the atoms' charges, and gives any maximum of the density on a bond between two like atoms of a non-metal or metalloid to those atoms.", "Electrons between the atoms, as in an electride, count as an atom's unless the density has a maximum there."], "caution": "The crystal's structure or ground state is in some doubt; see the notes after the results.", "values": {"mean_charges_e": {"La": 1.17, "Ni": -3.73, "Al": 0.64}, "charges_of_unlike_sites_e": {"Al1": 1.18, "Al2": 0.53, "Al3": 0.42}, "mean_basin_volumes_Å3": {"La": 23.4, "Ni": 28.5, "Al": 14.5}}, "structure": {"cell": {"a": 7.722, "b": 4.01, "c": 7.107}, "sites": [["La", "2e", 0.25, 0, 0.3846], ["Ni", "2e", 0.25, 0, 0.8235], ["Al", "2a", 0, 0, 0], ["Al", "2f", 0.25, 0.5, 0.0465], ["Al", "4j", 0.0735, 0.5, 0.7104]], "relaxed_in": "r²SCAN", "starting_structure": "a calculated one from the Alexandria database"}, "ground_state": {"method": "r²SCAN", "program": "our DFT code", "energy_above_hull_meV_per_atom": 79, "magnetic_order": "none"}, "notes_on_the_results": {"notes": ["The remaining notes are on the crystal's structure and ground state.", "Another structure of this formula, one built by analogy with a form of PrNiAl₄, in space group Cmcm, lies 46 meV per atom below the crystal."]}, "run_times": {"this_property": ["Our DFT code, r²SCAN single point with Bader charges (12 atoms, 400 k-points): 84 s on 4 vCPUs (Intel Xeon)."]}}